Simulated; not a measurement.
{"formula": "Ca2LuRuO6", "space_group": "P2_1/c", "property": "altermagnetism and spin splitting", "method": {"name": "r²SCAN", "program": "dft", "known_error": "Its classing of a given order agreed with a second analysis for all 137 antiferromagnets in our tests, and r²SCAN overstated the largest splitting by 40% in the one metal that we set against photoemission (Yang et al., arXiv:2405.12575)."}, "notes": ["A mean splitting is over a k-mesh with points where symmetry allows no splitting, which in our tests made it typically 5% too low, and can hide most of a small one.", "The remaining notes are on the crystal's structure and ground state.", "r²SCAN can choose the wrong magnetic order, or give one to a crystal that really has none."], "caution": "Some of these results are doubtful; see the notes after them.", "structure": {"cell": {"a": 5.507, "b": 5.71, "c": 9.599, "beta": 124.59}, "sites": [["Ca", "4e", 0.2649, 0.056, 0.7494], ["Lu", "2a", 0, 0, 0], ["Ru", "2d", 0.5, 0, 0.5], ["O", "4e", 0.1609, 0.0386, 0.2651], ["O", "4e", 0.2659, 0.6888, 0.0523], ["O", "4e", 0.3746, 0.2156, 0.0578]], "relaxed_in": "r²SCAN", "starting_structure": "a calculated one from the Open Quantum Materials Database"}, "values": {"is_altermagnet": true, "largest_spin_moment_within_a_sphere_μB": 1.59, "wave_type": "d", "mean_splitting_in_the_top_1_eV_of_filled_states_eV": 0.028, "mean_splitting_in_the_bottom_1_eV_of_empty_states_eV": 0.016, "largest_splitting_in_those_filled_states_eV": 0.17, "is_clearly_below_other_sorts_of_order": false, "best_other_order_less_best_altermagnet_meV_per_magnetic_atom": -1.0}, "ground_state": {"method": "r²SCAN", "program": "dft", "energy_above_hull_meV_per_atom": 0, "magnetic_order": "antiferromagnetic"}, "notes_on_the_results": {"notes": ["These values belong to the calculated collinear order, which may well not be the real one, and another order would have others. With no atom moved, an order that alternates from cell to cell lies 1 meV per Ru lower than the order that the search found.", "In the calculated order, spins are parallel out to 5.51 Å, and opposed in all of the Ru–Ru pairs at 5.58 Å and in all at 5.61 Å. The real crystal's pattern can be another.", "It is an altermagnet, of d-wave type. No translation or inversion takes one spin's atoms to the other's, but a twofold screw rotation does. So the two spins' bands are split, with a sign that changes across two surfaces through Γ. Of the orders that were searched, the best that isn't an altermagnet lies within 0.5 meV per Ru of it, which is too close to rank. That compares the best order of each sort on the structure and k-points of the search's rougher runs, and so leaves out what each gains by relaxing. The two oppose about the same shares of the near pairs of spins, so a list of orders by those shares may show them as one. An order that alternates from cell to cell is no altermagnet. For each of the 7 distinct ways to double the cell, the one that is most like this order was also run, with no atom moved from this order's own relaxed structure. The lowest of those, which alternates across the (110) planes, lies 1 meV per Ru lower. The energy that is given for the best other order counts the lowest of the doubled cells too.", "The splittings leave out spin–orbit coupling, and are between each band and the same band of the other spin at its k-point. The largest splitting found in the top 1 eV of the filled states is 0.17 eV, between −0.93 and −0.76 eV from the valence top, at a point near k = (0.25, 0.25, 0.25). Bands are paired in order of energy, which understates a splitting where they cross. Here k is in the reciprocal axes of the conventional cell.", "The remaining notes are on the crystal's structure and ground state.", "Learned potentials relaxed some other structures of this formula and put them higher, and DFT didn't calculate them, so one may still be lower.", "Without a U, the gap in r²SCAN of a compound with moments on an open d shell can be several times too narrow.", "The ground state leaves out spin–orbit coupling, which is strong on Ru, and can change or remove the moments, and with them the order and any gap."]}, "run_times": {"this_property": ["r²SCAN single point, 8 runs (spin-polarised): from 19 s (20 atoms, 96 k-points) to 43 s (40 atoms, 48 k-points) on 16 vCPUs (AMD EPYC), summing to 4.3 min."]}}